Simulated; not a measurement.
{"formula": "Pd3Ga7", "space_group": "Im-3m", "property": "surface energy and work function", "of": {"face": "(1 0 0)", "termination": "half a plane of Ga, with PdGa4 at 0.77 Å beneath it as cut"}, "method": {"name": "r²SCAN on a slab", "program": "dft", "known_error": "In our r²SCAN tests, work functions were 0.2 eV too low on average and up to 0.7 (37 faces of 16 crystals), and five elements' mean surface energies within 21% of measurement; compounds' are untested."}, "notes": ["The surface stress is rough: in our test on one face of a metal, it went from 0.8 to 1.9 N/m with the mesh and the thickness.", "The cut leaves half of one plane on each side, and a face that ends in a whole plane can have very different values.", "The cut breaks 15.6 Pd–Ga (2.58 to 2.59 Å) and 10.4 Ga–Ga (2.62 to 3.10 Å) bonds per nm², for the two new faces together.", "The slab is bare and stoichiometric. A learned potential (PET-OMat) chose its cut and starting positions, from which r²SCAN relaxed it. A reconstruction may have been missed, and no other thickness was tried."], "caution": "Some of these results are doubtful; see the notes after them.", "values": {"surface_energy_J_per_m2": 1.08, "work_function_eV": 4.35, "tensile_surface_stress_averaged_over_directions_N_per_m": 0.2, "outer_atoms_move_out_from_slab_middle_A": {"Ga": -0.26}}, "structure": {"cell": {"a": 8.78}, "sites": [["Pd", "12e", 0.3437, 0, 0], ["Ga", "12d", 0.25, 0, 0.5], ["Ga", "16f", 0.1638, 0.1638, 0.1638]], "relaxed_in": "r²SCAN", "starting_structure": "a calculated one from the Materials Project", "slab": {"atoms": 60, "thickness_A": 13.2, "surface_cell": {"a": 8.78, "b": 8.78, "gamma": 90.0}}}, "ground_state": {"method": "r²SCAN", "program": "dft", "energy_above_hull_meV_per_atom": 0, "magnetic_order": "none"}, "notes_on_the_results": {"notes": ["Relaxing forms new Ga–Ga bonds of 2.46 Å in place of severed ones.", "It moves Ga atoms by up to 3.2 Å, so the values are of a face that has rearranged, and may no longer end as it was cut.", "Another cut of this face gives 1.19 J/m², as the mean of its two sides.", "Another cut of this face gives 1.24 J/m², as the mean of its two sides."]}, "run_times": {"this_property": ["The learned potential PET-OMat, first guess at the structure, which DFT may not use (20 atoms): 9 s on 4 vCPUs (AMD EPYC).", "The learned potential PET-OMat, screening and relaxations of candidate slabs, 3 runs (at most 112 atoms): from 71 s (1 face) to 6.4 min (7 faces) on 16 vCPUs (AMD EPYC), summing to 9.7 min.", "r²SCAN relaxation in a fixed cell, 6 runs (cell with vacuum): from 47 s (40 atoms, 25 k-points, 5 steps) to 5.7 min (60 atoms, 25 k-points, 10 steps) on 16 vCPUs (AMD EPYC), summing to 15 min.", "r²SCAN single point, 9 runs: from 49 s (20 atoms, 704 k-points) to 4.2 min (60 atoms, 49 k-points, cell with vacuum) on 16 vCPUs (AMD EPYC), summing to 17 min.", "Together these used 11 vCPU-hours.", "These runs were for 6 cuts of its faces together."]}}